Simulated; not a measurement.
{"formula": "Y4GeAsTe2", "space_group": "P2/m", "property": "plasma frequency and Fermi velocity", "method": {"name": "r²SCAN+rVV10", "program": "The DFT code and BoltzTraP2 26.3.1", "known_error": "In our tests on 28 metals, its plasma frequencies missed the measured ones by 13% in the median and were mostly too high, most of all in the magnets Fe and FeSn, at 1.7 and 2.6 times the measured."}, "notes": ["BoltzTraP2 interpolated the bands from 732 irreducible k-points. The sums over the Fermi surface are at 300 K, without spin–orbit coupling. The plasma frequency is Drude's, unscreened. All electrons are taken to have one mean free path λ, which isn't calculated. Correlations that make electrons heavier are left out."], "values": {"plasma_frequency_eV": 3.5, "rms_fermi_velocity_1e5_m_per_s": 6.99, "resistivity_times_mean_free_path_1e-16_ohm_m2": 28.5, "lowest_plasma_frequency_eV": 3.16, "highest_plasma_frequency_eV": 3.69, "resistivity_times_mean_free_path_along_best_axis_1e-16_ohm_m2": 26.4, "resistivity_times_mean_free_path_along_worst_axis_1e-16_ohm_m2": 32.7}, "structure": {"cell": {"a": 7.291, "b": 4.211, "c": 7.44, "beta": 108.99}, "sites": [["Y", "2m", 0.2573, 0, 0.7806], ["Y", "2n", 0.2369, 0.5, 0.2197], ["Ge", "1a", 0, 0, 0], ["As", "1e", 0.5, 0.5, 0], ["Te", "1f", 0, 0.5, 0.5], ["Te", "1g", 0.5, 0, 0.5]], "relaxed_in": "r²SCAN+rVV10", "starting_structure": "a calculated one from the Alexandria database"}, "ground_state": {"method": "r²SCAN+rVV10", "program": "dft", "energy_above_hull_meV_per_atom": 0, "magnetic_order": "none"}, "notes_on_the_results": {"notes": ["The plasma frequency is 3.69 eV along b, 3.61 along a and 3.16 normal to the ab plane, with a root mean square of 3.50. On their own k-mesh, these sums have 0.26 states per eV and atom at the Fermi level.", "The resistivity times λ is 26.4 × 10⁻¹⁶ Ω m² along b, 27.2 at 4° from a and 32.7 at 4° from the normal to the ab plane, with a harmonic mean of 28.5."]}, "run_times": {"this_property": ["r²SCAN+rVV10 single point with band energies, 5 runs (8 atoms, 224 k-points): from 11 s (bands at 100 k-points) to 20 s (bands at 320 k-points) on 16 vCPUs (AMD EPYC), summing to 80 s.", "BoltzTraP2, band interpolation and Boltzmann transport, 3 runs (8 atoms, 2 bands): from 3 s (100 irreducible k-points) to 3 s (732 irreducible k-points) on 4 vCPUs (Intel Xeon), summing to 9 s.", "Together these used 22 vCPU-minutes."]}}